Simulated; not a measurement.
{"formula": "CuAl2Si2O7F2", "space_group": "Pnma", "property": "pair of antisites", "of": {"defect": "Al and Si on each other's sites", "charge": 0}, "method": {"name": "r²SCAN supercell, relaxed in a fixed cell", "program": "dft", "known_error": "It wasn't checked against measurement; in our tests larger cells changed it by up to 0.52 eV, and may change it by more where the two atoms aren't neighbours or leave their sites."}, "notes": ["Two nearby atoms of unlike elements, from among Al, Cu and Si, were exchanged in an antiferromagnetic supercell of 112 atoms that repeats every 9.5 Å, and all atoms were relaxed in the fixed cell.", "Only the neutral defect was calculated, though in a crystal with a gap a charged one may cost less.", "The remaining notes are on the crystal's structure and ground state.", "r²SCAN can choose the wrong magnetic order, or give one to a crystal that really has none."], "caution": "The crystal's structure or ground state is in some doubt; see the notes after the results.", "values": {"energy_to_exchange_two_nearby_atoms_eV": 1.74}, "structure": {"cell": {"a": 8.866, "b": 14.056, "c": 4.757}, "sites": [["Cu", "4c", 0.1449, 0.25, 0.1381], ["Al", "8d", 0.1312, 0.0498, 0.0957], ["Si", "8d", 0.0616, 0.6464, 0.4044], ["O", "4c", 0.4753, 0.25, 0.7564], ["O", "8d", 0.0134, 0.5582, 0.2001], ["O", "8d", 0.0343, 0.1438, 0.3043], ["O", "8d", 0.2425, 0.6464, 0.4666], ["F", "8d", 0.2463, 0.5316, 0.8952]], "relaxed_in": "r²SCAN", "starting_structure": "a calculated one from the Materials Project"}, "ground_state": {"method": "r²SCAN", "program": "dft", "energy_above_hull_meV_per_atom": 7, "magnetic_order": "antiferromagnetic"}, "notes_on_the_results": {"notes": ["The cheapest pair is Al–Si (3.18 Å), whose exchange takes 1.74 eV.", "The mean distance to the atoms that were nearest to each site goes from 1.86 to 1.76 Å with Si on Al's site (4 O and 2 F) and from 1.64 to 1.75 Å with Al on Si's site (4 O).", "The crystal's gap in r²SCAN is 2.14 eV, and the swap leaves 1.0 electrons in it, about 0.4 eV above the valence band. Further filled levels lie up to about 0.2 eV above the valence band.", "A learned potential (PET-OMat) gave DFT its first guesses, and found no other low minimum by pushing the atoms around this pair, leaving aside any in which it goes back. Also relaxed: Al–Si (3.23 Å), 0.04 eV higher; Al–Cu (2.82 Å), 0.34 eV higher. Further pairs were relaxed only with that potential, which puts Cu–Si (3.48 Å), Cu–Si (3.18 Å) and Cu–Si (3.19 Å) higher, though it can misrank them.", "The remaining notes are on the crystal's structure and ground state.", "Without a U, the gap in r²SCAN of a compound with moments on an open d shell can be several times too narrow."]}, "run_times": {"this_property": ["The learned potential PET-OMat, relaxations of a supercell with an antisite pair (112 atoms, 6 defect positions): 67 s on 16 vCPUs (Intel Xeon).", "r²SCAN relaxation in a fixed cell, 4 runs (112 atoms, 8 k-points, spin-polarised): from 70 s (4 steps) to 2.6 min (7 steps) on 16 vCPUs (AMD EPYC), summing to 6.2 min.", "r²SCAN single point, 5 runs (spin-polarised): from 19 s (56 atoms, 16 k-points) to 1.8 min (112 atoms, 18 k-points) on 16 vCPUs (AMD EPYC), summing to 5.3 min.", "Together these used 3.4 vCPU-hours.", "Its runs, timed or not, include those on the perfect crystal."]}}